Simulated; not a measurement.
{"formula": "Ce3Ni2Si4", "space_group": "C2/m", "property": "band gap", "method": {"name": "HSE06, without phonons or spin–orbit coupling", "program": "dft", "known_error": "In our tests HSE06 closed several narrow gaps, of up to 0.3 eV, and an optical one of 0.75 eV. A zero can also be false where the real crystal has a lower symmetry."}, "notes": ["The remaining notes are on the crystal's structure and ground state.", "r²SCAN leaves the 4f electron of trivalent Ce at the Fermi level, which can make an insulator a metal. A partly filled 4f shell has several states in r²SCAN, and a calculation can end in one that is up to 0.1 eV per atom above the lowest.", "r²SCAN can give a metal moments that are too large, or that the real one lacks, and can choose the wrong order."], "structure": {"cell": {"a": 10.919, "b": 4.055, "c": 8.095, "beta": 99.12}, "sites": [["Ce", "2a", 0, 0, 0], ["Ce", "4i", 0.3363, 0, 0.3377], ["Ni", "4i", 0.3919, 0, 0.7213], ["Si", "4i", 0.0571, 0, 0.3825], ["Si", "4i", 0.2805, 0, 0.9341]], "relaxed_in": "r²SCAN", "starting_structure": "a calculated one from the Alexandria database"}, "values": {"band_gap_eV": 0.0}, "ground_state": {"method": "r²SCAN", "program": "dft", "energy_above_hull_meV_per_atom": 4, "band_gap_eV": 0.0, "magnetic_order": "antiferromagnetic"}, "run_times": {"this_property": ["HSE06 single point with band energies, 2 runs (18 atoms, 60 k-points, bands at 17 k-points, spin-polarised): 27 min to 2.7 h each on 32 vCPUs (AMD EPYC).", "PBEsol+U single point, with its SCF unconverged, 2 runs (18 atoms, 8 k-points, spin-polarised): 30 s to 4.9 min each on 4 vCPUs (AMD EPYC).", "PBEsol+U single point (18 atoms, 8 k-points, spin-polarised): 6.0 min on 16 vCPUs (Intel Xeon).", "PBEsol+U single point (18 atoms, 8 k-points, spin-polarised): 1.9 min on 4 vCPUs (AMD EPYC).", "PBEsol+U search for the lowest filling of the orbitals (18 atoms, 8 k-points, spin-polarised, light settings): 50 s on 4 vCPUs (AMD EPYC).", "Together these used 103 vCPU-hours."]}}